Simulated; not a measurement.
{"formula": "Tl5Pu3O12", "space_group": "P-62m", "property": "magnetic ground state among collinear orders", "method": {"name": "r²SCAN", "program": "dft", "known_error": "On compounds of Ce, Yb and the actinides in our tests, it told rightly whether a magnet has a net moment or is an antiferromagnet in 29 of 41, and gave moments to 30 of 43 that have no magnetic order."}, "notes": ["The moments are spins alone, and a site's is that within a sphere whose radius is about 0.4 of its atom's shortest bond.", "A label such as O1 counts that element's sites, in the structure's order.", "The values with spin–orbit coupling rest on a further run, with no atom moved and the spins started along c. All the others leave it out. A small change in an actinide's spin doesn't show that the coupling matters little.", "The polarisation is averaged over about 0.1 eV.", "A partly filled 5f shell has several states in r²SCAN, and a calculation can end in one that is up to 0.1 eV per atom above the lowest, with another gap and another ranking of the magnetic orders.", "The moments on plutonium are the spins alone, without the orbital moment, which opposes the spin and is usually as large or larger. The real moments on plutonium, and their order, may be quite different, or they may vanish.", "r²SCAN can give a metal moments that are too large, or that the real one lacks, and can choose the wrong order."], "caution": "Some of these results are doubtful; see the notes after them.", "structure": {"cell": {"a": 11.071, "c": 3.459}, "sites": [["Tl", "2c", "1/3", "2/3", 0], ["Tl", "3f", 0.2788, 0, 0], ["Pu", "3g", 0.6583, 0, 0.5], ["O", "3f", 0.5395, 0, 0], ["O", "3f", 0.7772, 0, 0], ["O", "6k", 0.1939, 0.7592, 0.5]], "relaxed_in": "r²SCAN", "starting_structure": "a calculated one from the Alexandria database"}, "values": {"magnetic_order": "ferromagnetic", "kind_of_order_is_decided_in_this_method": false, "net_moment_μB_per_formula_unit": 5.0, "magnetisation_T": 0.16, "site_moments_μB": {"Pu": 1.66, "O1": -0.12, "O2": -0.12, "O3": -0.1}, "spin_polarisation_at_fermi_level_percent": 100, "whole_band_gap_of_the_insulating_spin_eV": 1.91, "with_spin_orbit": {"sizes_of_spin_moments_μB": {"Pu": 1.47}, "net_spin_moment_μB_per_formula_unit": 4.64}, "without_it_on_the_same_k_points": {"sizes_of_spin_moments_μB": {"Pu": 1.62}, "net_spin_moment_μB_per_formula_unit": 5.0}, "list_of_orders": [{"order": "parallel spins", "energy_meV_per_magnetic_atom": 0}, {"order": "spins opposed in none of the Pu–Pu pairs at 3.46 Å, 1/3 at 6.31 Å and 2/3 at 6.55 Å", "energy_meV_per_magnetic_atom": 0.0}, {"order": "spins opposed in none of the Pu–Pu pairs at 3.46 Å, 2/3 at 6.31 Å and 2/3 at 6.55 Å", "energy_meV_per_magnetic_atom": 0.2}, {"order": "spins opposed in none of the Pu–Pu pairs at 3.46 Å, 2/3 at 6.31 Å and none at 6.55 Å", "energy_meV_per_magnetic_atom": 0.2}, {"order": "spins opposed in all of the Pu–Pu pairs at 3.46 Å, 1/3 at 6.31 Å and 2/3 at 6.55 Å", "energy_meV_per_magnetic_atom": 127}]}, "ground_state": {"method": "r²SCAN", "program": "dft", "energy_above_hull_meV_per_atom": 115}, "notes_on_the_results": {"notes": ["By their coarse meshes of k-points, the list's energies can be several meV off.", "The magnetic order is undecided, since the lowest states are too close to rank with confidence. One of them has opposed spins and no net moment, and the values are for another.", "This is the lowest state found from ten collinear starts. The list's distances and energies, per Pu, are from rougher runs with fewer k-points, on the structure relaxed from parallel spins. With the two compared states relaxed and with the full k-points, the best other state lies within 0.1 meV per Pu of it. The best other state turns over less often than the simplest orders do, as with two layers up and two down, or unevenly, as with one spin in four. Against parallel spins, the lowest of the simplest lies at +176 meV per Pu with the full k-points. The list leaves out further states, from +57 up.", "It is a half-metal, with its gap in the minority spin. r²SCAN puts the filled 5f levels of plutonium too high and the empty ones too low, which can close a gap, and then makes its magnetic order and spin polarisation unreliable. Such salts are usually insulators, so the real crystal may well have a gap."]}}